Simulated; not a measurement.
{"property": "adsorption energy", "adsorbate": "AcOH", "adsorbate_name": "acetic acid", "adsorbate_formula": "C2H4O2", "surface": "bare Al(111)", "series": ["Adsorption of AcOH on the close-packed faces of bare metals, changing the metal"], "definition": "The energy of the slab with one adsorbate, less those of the relaxed clean slab and the free adsorbate, so that a negative one means binding. It has no zero-point, thermal or spin–orbit term.", "method": "Plane-wave PAW DFT, with a dipole correction and Gaussian smearing of 0.2 eV, extrapolated to none. r²SCAN+rVV10 relaxed the slabs at a cutoff of 570 eV with a shifted 2×2 mesh, and their energies are single points with a Γ-centred 3×3 mesh. rev-vdW-DF2 and vdW-DF2 each relaxed the lowest structure and its references again, with no search of its own (so a looser form may be lower in it) and with the slab scaled to its own lattice, at 510 eV (570 for vdW-DF2). The free adsorbate is in a box, at Γ with 0.01 eV of smearing. The DFT code's cutoffs are the middle of a smooth edge, and its single points have its search for lower electronic states. The slab's runs have no spin.", "slab": "The slab was cut from the bulk crystal, with 4 atomic layers. The lowest 2 are held at the bulk's places. Its cell has 64 Al, and one adsorbate on one side, which is 0.91 per nm².", "search": "The learned potential PET-MAD with D3 and another learned potential proposed poses from 240 starts and 48 further moves. DFT took a few steps in 10 trials, and went on to relax 5. The search was for the whole molecule, and didn't look for its reactions, whose products may lie much lower. Starts were put in contact, so a barrier may lie between the gas and a structure here.", "known_errors": "Against 16 measured energies of NH₃ and small organic molecules on Cu, Ag, Au and Pt, r²SCAN+rVV10 failed our check. It missed them by 0.22 eV on average (31% of their mean), always binding too strongly, and changes between like cases by 0.22 eV (42%). The other methods' errors in the energies were 11% in rev-vdW-DF2, 34% in vdW-DF2 and 55% in RPBE (4 cases). Against the RPA on its own structures, on Cu, Ru, Mo and TiN, r²SCAN+rVV10 bound molecules more strongly by 0.42 eV on average (44%, in 38 cases), and atoms and radicals by 0.45 eV (12%, in 17). rev-vdW-DF2 did so by 21% and 13%. In 70 random cases, two searches that were at least as thorough as this one differed by over 0.05 eV in five (by up to 1.2 eV, or about 50%), and in a sixth only one of them found a minimum with the molecule whole. So a lower structure is missed in a few per cent or more. In 25 cases, 1.3 to 2 times the area moved the energy by 0.02 eV on average (1%), and 0.19 at most. On ten metallic faces two more held layers moved CO's and O's energies by 0.06 eV on average (2%), and by 0.13 at most.", "adsorption_energy_eV": {"r²SCAN+rVV10": -0.93, "rev-vdW-DF2": -0.93, "vdW-DF2": null}, "why_null": {"vdW-DF2": "It didn't keep this form in that functional. It is split into C2H3O (bonded to the surface's Al) and OH (bonded to the surface's Al). Within the adsorbate 1 C–O bond opened. Within the slab 5 Al–Al bonds opened."}, "agreement": "The 2 functionals agree on the sign. They span 0.00 eV, or 0% of r²SCAN+rVV10's value.", "log10_of_the_desorption_rate_per_s": {"about": "Only an estimate, which takes the binding energy for the barrier. Its prefactor of 1e16 per second is assumed, and could be off by two or three powers of ten. Each 0.1 eV of error in the energy is about another, and r²SCAN+rVV10 mostly binds too strongly, so the true rate is probably higher, and may lie outside the range. A reaction may come first.", "150 °C": {"r²SCAN+rVV10": 5, "range_over_the_functionals": [5, 5]}, "300 °C": {"r²SCAN+rVV10": 8, "range_over_the_functionals": [8, 8]}}, "in_r²SCAN+rVV10": {"geometry": {"about": "A bond here is a distance within 0.4 Å of the sum of two covalent radii, or 0.3 Å with H.", "binding": "2 of its O are each bonded to 1 Al of the surface; 1 of its C is bonded to 1 Al of the surface.", "bonds_to_the_surface": {"adsorbate O (which had bonds to 1 C) to surface Al": {"ang": [1.8], "bond_index_ICOBI": [0.56]}, "adsorbate O (which had bonds to 1 C and 1 H) to surface Al": {"ang": [1.91], "bond_index_ICOBI": [0.41]}, "adsorbate C (which had bonds to 1 C and 2 O) to surface Al": {"ang": [2.1], "bond_index_ICOBI": [0.64]}}, "height_of_its_lowest_O_over_the_outermost_Al_ang": 1.87, "its_most_changed_bonds_free_and_adsorbed_ang": {"C–O": [[1.356, 1.592], [1.203, 1.361]], "C–H": [[1.085, 1.092], [1.091, 1.096], [1.09, 1.09]], "C–C": [[1.496, 1.503]]}, "largest_move_in_the_slab_but_for_H_ang": {"Al": 0.24}, "shortest_distance_to_its_periodic_images_ang": 7.74}, "parts_of_the_energy_eV": {"straining_the_slab": 0.25, "straining_the_adsorbate": 3.69, "joining_the_two_in_those_shapes": -4.87}, "rVV10's_term_within_the_whole_eV": -0.25, "bader_charges_e": {"warning": "Some basins in these runs were ill defined or lay off the nuclei, so these charges are less sure than usual.", "net_on_the_adsorbate's_atoms": -1.67, "at_its_closest_bonds_before_and_after": {"adsorbate O (which had bonds to 1 C)": [-1.23, -1.41], "adsorbate O (which had bonds to 1 C and 1 H)": [-1.15, -1.24], "adsorbate C (which had bonds to 1 C and 2 O)": [1.64, 0.33], "surface Al": [0.01, 0.81]}}, "dipole_of_the_free_adsorbate_debye": 1.77, "work_function_clean_and_covered_eV": [4.17, 3.82], "other_relaxed_structures": [{"binding": "1 of its O is bonded to 2 Al of the surface; 1 of its C is bonded to 1 Al of the surface; 1 of its O is bonded to 1 Al of the surface.", "closest_bonds": ["adsorbate O (which had bonds to 1 C) to surface Al, 1.88 Å", "adsorbate C (which had bonds to 1 C and 2 O) to surface Al, 2.04 Å"], "energy_from_the_same_zero_eV": -0.88}, {"binding": "2 of its O are each bonded to 1 Al of the surface; 1 of its C is bonded to 1 Al of the surface.", "closest_bonds": ["adsorbate O (which had bonds to 1 C) to surface Al, 1.80 Å", "adsorbate O (which had bonds to 1 C and 1 H) to surface Al, 1.89 Å"], "energy_from_the_same_zero_eV": -0.84}, {"binding": "1 of its O is bonded to 1 Al of the surface.", "closest_bonds": ["adsorbate O (which had bonds to 1 C) to surface Al, 1.95 Å"], "energy_from_the_same_zero_eV": -0.69}, {"binding": "It is split into C2H4O (bonded to the surface's Al) and O (bonded to the surface's Al). Within the adsorbate 1 C–O bond opened.", "energy_from_the_same_zero_eV": -0.81}], "structure": {"about": "In Å, from the slab's nearest atom, with z along the outward normal.", "cell_ang": [[11.281, 0.0, 0.0], [-5.641, 9.77, 0.0], [0.0, 0.0, 28.0]], "adsorbate": ["C -2.59 0.16 3.08", "C -1.96 0.48 1.75", "O -0.68 0.02 1.67", "O -1.82 2.07 1.74", "H -1.94 0.46 3.91", "H -2.74 -0.92 3.14", "H -3.56 0.65 3.18", "H -1.09 2.26 2.36"], "nearest_atoms_of_the_slab": ["Al 0.00 0.00 0.00", "Al -1.55 2.61 -0.07", "Al -3.01 0.05 -0.02", "Al -1.53 -2.44 -0.31", "Al -4.41 2.54 -0.29", "Al 1.30 2.51 -0.27", "Al 1.31 -2.41 -0.25", "Al -2.95 4.97 -0.24", "Al -0.12 4.96 -0.21", "Al 2.73 0.05 -0.22"]}}, "as_the_other_functionals_relaxed_it": {"rev-vdW-DF2": {"lattice_longer_by_percent": 1.3, "bond_from_its_O_to_Al_ang": 1.82}}, "orbital_levels_from_the_vacuum_eV": {"about": "An empty level within 1.2 eV of the vacuum is left out.", "r²SCAN+rVV10": {"free_adsorbate": {"highest_filled": -6.82}}}, "runs_below": "They are those on the slab with its adsorbate, and any that ran out of memory. The references' had like inputs, and are left out with their warnings. The first steps were stopped after six on purpose, which the DFT code can call a failure.", "run_times": ["relaxations with a learned potential, and not DFT (72 atoms): 22 s on one shared H100.", "search for poses with the learned potential PET-MAD-S 1.6.0 and D3 (72 atoms): 916 s on 16 vCPUs (AMD EPYC).", "r²SCAN+rVV10 first steps from several poses in the DFT code, 3 runs (72 atoms): 165 to 394 s each on 8 vCPUs (AMD EPYC).", "r²SCAN+rVV10 relaxation, 3 runs (72 atoms): 32 to 60 s each on 8 vCPUs (AMD EPYC).", "r²SCAN+rVV10 single point, 5 runs (72 atoms): 44 to 203 s each on 8 vCPUs (AMD EPYC).", "rev-vdW-DF2 relaxation (72 atoms): 62 s on 8 vCPUs (AMD EPYC).", "rev-vdW-DF2 single point (72 atoms): 57 s on 8 vCPUs (AMD EPYC).", "vdW-DF2 relaxation (72 atoms): 292 s on 8 vCPUs (AMD EPYC).", "vdW-DF2 single point (72 atoms): 50 s on 8 vCPUs (AMD EPYC)."]}